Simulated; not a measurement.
{"formula": "Ag2TeSeS2", "space_group": "Cc", "property": "band gap under pressure", "method": {"name": "r²SCAN, from cells of slightly less and more volume with the shape and atoms relaxed, at 0 K", "program": "dft", "known_error": "In our tests of r²SCAN on nine mostly stiff crystals without moments, the gap's dE/d ln V was on average 1.0 eV from the measured one and its dE/dP 7 meV per GPa, though a soft crystal's error per GPa can be many times that."}, "notes": ["The slopes leave out spin–orbit coupling, which can change them.", "The remaining notes are on the crystal's structure and ground state.", "r²SCAN puts Cu's and Ag's filled d levels too high, so such a compound's gap is typically 0.6 to 1.1 eV too narrow, and can close."], "structure": {"cell": {"a": 6.891, "b": 11.704, "c": 7.999, "beta": 114.38}, "sites": [["Ag", "4a", 0, 0.0233, 0], ["Ag", "4a", 0.0438, 0.3038, 0.5671], ["Te", "4a", 0.0245, 0.355, 0.0445], ["Se", "4a", 0.4741, 0.3, 0.7472], ["S", "4a", 0.4052, 0.3791, 0.1931], ["S", "4a", 0.4151, 0.0168, 0.159]], "relaxed_in": "r²SCAN", "starting_structure": "a calculated one from the Open Quantum Materials Database"}, "values": {"gap_slope_with_pressure_meV_per_GPa": -197, "gap_slope_with_log_volume_eV": 4.8, "least_direct_gap_slope_with_log_volume_eV": 4.8, "hydrostatic_bulk_modulus_GPa": 24.4}, "ground_state": {"method": "r²SCAN", "program": "dft", "energy_above_hull_meV_per_atom": 1, "band_gap_eV": 1.26, "band_gap_with_spin_orbit_eV": 1.22, "magnetic_order": "none"}, "notes_on_the_results": {"notes": ["With 2% less and more volume (steps of 0.02 in ln V), and the shape and atoms relaxed, the pressure changes by +0.49 and −0.48 GPa, which is a bulk modulus of 24.4 GPa. Each 1% of volume changes a by 0.14%, b by 0.14% and c by 0.32%, and the angles too.", "The r²SCAN gap changes by −101 meV when squeezed and by +91 meV when stretched, so dE/d ln V is 4.80 eV and dE/dP is −197.0 meV per GPa.", "The gap stays direct, so the least direct gap has nearly the same slope."]}, "run_times": {"this_property": ["r²SCAN relaxation in a fixed cell, 9 runs (12 atoms, 135 k-points): from 27 s (4 steps) to 42 s (6 steps) on 16 vCPUs (AMD EPYC), summing to 5.0 min.", "r²SCAN single point with band energies (12 atoms, 32 k-points, bands at 44 k-points): 26 s on 4 vCPUs (AMD EPYC).", "r²SCAN single point with band energies, 2 runs (12 atoms, 32 k-points, bands at 56 k-points): 11 to 12 s each on 16 vCPUs (AMD EPYC).", "Together these used 89 vCPU-minutes."]}}